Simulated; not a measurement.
{"formula": "Ba2Cu(OH)6", "space_group": "P2_1/c", "property": "effective masses", "method": {"name": "r²SCAN without spin–orbit coupling or phonons, as the bare bands' conductivity masses, averaged over each edge's carriers at 300 K", "program": "The DFT code and BoltzTraP2 26.3.1", "known_error": "We have no test on magnets or on bands as narrow as its electrons' and holes', whose masses depend strongly on the functional, and whose real carriers often hop as small polarons."}, "notes": ["A carrier's mass is the harmonic mean over directions.", "The distance to the next band is the least at one k-point, among the states within 0.1 eV of the edge.", "The moments are held in their order, which a real crystal may have lost at 300 K. Another order, even of nearly the same energy, can halve or double a heavy mass.", "Values are capped at 50 mₑ. A heavier mass is only rough, and the interpolation's noise can make it far too light.", "Coordinates of k are in the reciprocal axes of the conventional cell.", "The remaining notes are on the crystal's structure and ground state.", "r²SCAN can choose the wrong magnetic order, or give one to a crystal that really has none."], "caution": "Some of these results are doubtful; see the notes after them.", "values": {"electron_mass_mₑ": 28, "electron_masses_by_direction_mₑ": {"along b": 14, "at 3° from the normal to the ab plane": 29, "at 3° from a": "over 50"}, "electron_density_of_states_mass_mₑ": 15, "effective_density_of_conduction_states_at_300_K_per_cm3": 1.5e+21, "conduction_bottom_at": "zone-boundary point k = (0, 0.5, 0)", "distance_to_the_next_conduction_band_of_its_spin_eV": 1.93, "hole_mass_mₑ": 27, "hole_masses_by_direction_mₑ": {"along b": 12, "at 26° from the normal to the bc plane": 47, "at 6° from [10−1]": "over 50"}, "hole_density_of_states_mass_mₑ": 16, "effective_density_of_valence_states_at_300_K_per_cm3": 1.6e+21, "valence_top_at": "Γ", "distance_to_the_next_valence_band_of_its_spin_eV": 0.52}, "structure": {"cell": {"a": 6.011, "b": 6.504, "c": 10.038, "beta": 124.08}, "sites": [["Ba", "4e", 0.2858, 0.0693, 0.7485], ["Cu", "2a", 0, 0, 0], ["O", "4e", 0.1389, 0.0266, 0.2279], ["O", "4e", 0.1905, 0.7383, 0.0388], ["O", "4e", 0.451, 0.2492, 0.0602], ["H", "4e", 0.2703, 0.5811, 0.7921], ["H", "4e", 0.2789, 0.7372, 0.9814], ["H", "4e", 0.3455, 0.1488, 0.4782]], "relaxed_in": "r²SCAN", "starting_structure": "a measured one from the Crystallography Open Database"}, "ground_state": {"method": "r²SCAN", "program": "dft", "energy_above_hull_meV_per_atom": 0, "magnetic_order": "antiferromagnetic", "kind_of_order_is_decided_in_this_method": false}, "notes_on_the_results": {"notes": ["Electrons, whose edge lies at the zone-boundary point k = (0, 0.5, 0): 14.2 mₑ along b, 28.8 at 3° from the normal to the ab plane and 520 at 3° from a, with a harmonic mean of 28.1. Their density-of-states mass, with all bands and valleys, is 15.3 mₑ. At the edge's own wavevector, the next band of its spin lies 3.30 eV higher. Among the states within 0.1 eV of the edge, that vertical distance falls to about 1.93 eV.", "Holes, whose edge lies at Γ: 12.1 mₑ along b, 47.4 at 26° from the normal to the bc plane and 120 at 6° from [10−1], with a harmonic mean of 26.8. Their density-of-states mass, with all bands and valleys, is 16.3 mₑ. At the edge's own wavevector, the next band of its spin lies 0.67 eV lower. Among the states within 0.1 eV of the edge, that vertical distance falls to about 0.52 eV.", "The gap of these bands, 1.94 eV, is well under HSE06's, 4.31, but HSE06 can overstate the gaps of such compounds, so either may be the nearer.", "The remaining notes are on the crystal's structure and ground state.", "The magnetic order is undecided, since the lowest states are too close to rank with confidence.", "The gap depends on the order: in r²SCAN and on the same k-points, another state, with a net moment of 1.0 μB per formula unit, has a gap that is 0.12 eV narrower.", "Without a U, the gap in r²SCAN of a compound with moments on an open d shell can be several times too narrow."]}, "run_times": {"this_property": ["r²SCAN single point with band energies, 5 runs (30 atoms, 120 k-points, spin-polarised): from 30 s (bands at 82 k-points) to 99 s (bands at 320 k-points) on 16 vCPUs (AMD EPYC), summing to 4.6 min.", "BoltzTraP2, band interpolation and Boltzmann transport (30 atoms, 4 bands, 339 irreducible k-points): 3 s on 4 vCPUs (AMD EPYC).", "Together these used 74 vCPU-minutes."]}}